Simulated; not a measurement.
{"formula": "NbV4Mn5", "space_group": "P4/mmm", "property": "relaxed structure and formation energy", "method": {"name": "r²SCAN", "program": "dft", "known_error": "On magnetic metals in our tests, it missed measured formation enthalpies by 0.08 eV per atom and volumes by 2% on average. Its competing phases and elements may have used any of our builds. Put on one zero, their energies agreed within 0.13 meV per atom in nine of ten, but about one magnetic run in fifty ended in another state."}, "notes": ["A learned potential took the relaxation's first steps, and DFT finished it. No distortion of lower symmetry was looked for, except any that an order of spins or orbitals brings, so the crystal may be unstable against one.", "The hull is built from a list of measured and predicted phases of these elements, in the same method. Most of those were relaxed by a learned potential and then loosely by DFT, which in a few left the potential's cell as it was.", "In our tests the cohesive energies of 22 transition metals missed by 0.4 eV per atom on average, and a compound carries its elements' errors in proportion.", "The states at the Fermi level are averaged over about 0.1 eV.", "A label such as V1 counts that element's sites, in the structure's order.", "The formation energy is relative to bcc Nb, bcc V and antiferromagnetic δ-Mn (lower in r²SCAN than its usual form).", "Our list of phases has no other structure of this formula, so none was compared.", "r²SCAN can give a metal moments that are too large, or that the real one lacks, and can choose the wrong order.", "r²SCAN's large moments on V made several metals' volumes over 5% too large in our tests."], "structure": {"cell": {"a": 2.957, "c": 15.725}, "sites": [["Nb", "1a", 0, 0, 0], ["V", "2g", 0, 0, 0.213], ["V", "2g", 0, 0, 0.4046], ["Mn", "1d", 0.5, 0.5, 0.5], ["Mn", "2h", 0.5, 0.5, 0.1213], ["Mn", "2h", 0.5, 0.5, 0.3099]], "relaxed_in": "r²SCAN", "before_relaxation": {"source": "a calculated one from the Alexandria database", "space_group": "P4/mmm", "cell": {"a": 2.912, "c": 14.63}, "sites": [["Nb", "1a", 0, 0, 0], ["V", "2g", 0, 0, 0.2068], ["V", "2g", 0, 0, 0.4023], ["Mn", "1d", 0.5, 0.5, 0.5], ["Mn", "2h", 0.5, 0.5, 0.1111], ["Mn", "2h", 0.5, 0.5, 0.305]]}}, "values": {"formation_energy_eV_per_atom": -0.176, "energy_above_hull_meV_per_atom": 8, "cohesive_energy_eV_per_atom": 4.3, "band_gap_eV": 0.0, "states_at_fermi_level_per_eV_per_atom": 0.5, "unenhanced_sommerfeld_coefficient_mJ_per_K2_per_mol_of_atoms": 1.17, "density_g_per_cm3": 6.9, "volume_Å3_per_atom": 13.75, "magnetic_order": "antiferromagnetic", "kind_of_order_is_decided_in_this_method": true, "net_moment_μB_per_formula_unit": 0.0, "dimensions_of_bonding": 3, "is_polar": false, "nearest_neighbours_Å": {"V–Mn": 2.54, "Nb–Mn": 2.83}, "neighbours": {"Nb": "8 Mn at 2.83 Å, 4 Nb at 2.96 Å and 2 V at 3.35 Å", "V1": "8 Mn (4 at 2.54 and 4 at 2.59 Å), 5 V (4 at 2.96 and 1 at 3.01 Å) and 1 Nb at 3.35 Å", "V2": "8 Mn at 2.57 Å and 6 V (4 at 2.96, 1 at 3.00 and 1 at 3.01 Å)", "Mn1": "8 V at 2.57 Å and 6 Mn (4 at 2.96 and 2 at 2.99 Å)", "Mn2": "4 V at 2.54 Å, 4 Nb at 2.83 Å and 5 Mn (4 at 2.96 and 1 at 2.97 Å)", "Mn3": "8 V (4 at 2.57 and 4 at 2.59 Å) and 6 Mn (4 at 2.96, 1 at 2.97 and 1 at 2.99 Å)"}, "lowest_mixture_of_other_formulas": [{"formula": "VMn", "space_group": "Pm-3m", "share_of_atoms": 0.8, "formation_energy_eV_per_atom": -0.224, "structure_is_from": "the Materials Project"}, {"formula": "NbMn2", "space_group": "Ama2", "share_of_atoms": 0.15, "formation_energy_eV_per_atom": -0.037}, {"formula": "Nb", "share_of_atoms": 0.05}], "energy_above_that_mixture_meV_per_atom": 8}, "run_times": {"relaxation_and_ground_state": ["The learned potential PET-OMat, first guess at the structure, which DFT may not use (10 atoms): 9 s on 4 vCPUs (AMD EPYC).", "r²SCAN single point, 4 runs (10 atoms, spin-polarised): from 28 s (72 k-points) to 2.9 min (392 k-points, light settings) on 4 vCPUs, summing to 5.8 min.", "r²SCAN single point (20 atoms, 200 k-points, spin-polarised, light settings): 9.2 min on 16 vCPUs (AMD EPYC).", "r²SCAN relaxation, 5 runs: from 11 s (10 atoms, 324 k-points, spin-polarised, 2 steps) to 32 s (20 atoms, 162 k-points, spin-polarised, 6 steps) on 16 vCPUs (AMD EPYC), summing to 1.9 min.", "r²SCAN relaxation (10 atoms, 324 k-points, 2 steps): 11 s on 4 vCPUs (AMD EPYC).", "r²SCAN single point, 80 runs (10 atoms, light settings): from 14 s (507 k-points) to 68 s (507 k-points, spin-polarised) on 4 vCPUs, summing to 52 min.", "r²SCAN single point, 10 runs (spin-polarised): from 13 s (20 atoms, 196 k-points, light settings) to 37 s (20 atoms, 338 k-points) on 16 vCPUs (AMD EPYC), summing to 3.3 min.", "r²SCAN single point with band energies (20 atoms, 338 k-points, bands at 126 k-points, spin-polarised): 56 s on 16 vCPUs (AMD EPYC).", "Together these used 8.0 vCPU-hours."]}}